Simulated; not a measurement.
{"formula": "Gd7CoI12", "space_group": "P1", "property": "orbital make-up of the electronic states", "method": {"name": "r²SCAN+rVV10, with Löwdin's projections of the states", "program": "our DFT code", "known_error": "In our tests on 61 crystals, our DFT code and VASP agreed within 0.05 eV on a centre and 1 point on a share nine times in ten, but another choice of orbitals often changes a share by 10 to 60% of itself, and typically moves a centre by 0.1 eV, or by 0.3 for an early metal's d and 0.7 for a metal's p."}, "notes": ["Our DFT code projects the states on free atoms' orbitals, made orthogonal by Löwdin's method, and our own script averages over energy, so counts and shares are approximate.", "A shell's centre is the mean energy of the middle 80% of its filled states, over all its element's atoms, and its marks are the means around their 10% and 90% points. Its count includes its share of the bonds, so a formally empty shell has one too.", "r²SCAN puts Gd's filled 4f states about 3 eV too high, and its empty ones too low.", "Energies are from the valence-band top, and states are counted down to −12 eV, or −17 for Gd 5d and I 5p. A shell may have gaps between its marks, so its centre is a mean and needn't be a level. Weight in a distant band can pull a mark far out, and the centre too.", "The shares of the highest filled and the lowest empty state are means over any states that are degenerate with them. Those within 0.3 eV can differ, since a flatter band nearby can outweigh that state.", "The rest of the states lies in shells that aren't named, such as most elements' outer s, or in no orbital, as between the atoms. Most metals' empty p shells aren't projected on, so their neighbours' counts and shares take in part of that weight.", "The d shell of Gd is wide enough to take in part of the neighbours' states, so its weight in the filled states can be too high.", "These states are calculated without spin–orbit coupling, which would split Gd 4f and I 5p.", "The remaining notes are on the crystal's structure and ground state.", "Without a U, the gap in r²SCAN+rVV10 of a compound with moments on an open d shell can be several times too narrow.", "r²SCAN+rVV10 can choose the wrong magnetic order, or give one to a crystal that really has none."], "caution": "The crystal's structure or ground state is in some doubt; see the notes after the results.", "structure": {"cell": {"a": 9.592, "b": 9.616, "c": 9.651, "alpha": 107.54, "beta": 107.38, "gamma": 107.6}, "sites": [["Gd", "1a", 0, 0, 0], ["Gd", "1a", 0.0603, 0.6032, 0.202], ["Gd", "1a", 0.1342, 0.3341, 0.4107], ["Gd", "1a", 0.3268, 0.3993, 0.1318], ["Gd", "1a", 0.5565, 0.828, 0.6244], ["Gd", "1a", 0.7354, 0.2028, 0.0707], ["Gd", "1a", 0.9232, 0.2623, 0.7938], ["Co", "1a", 0.0328, 0.3027, 0.1059], ["I", "1a", 0.109, 0.9843, 0.3324], ["I", "1a", 0.1958, 0.6987, 0.5765], ["I", "1a", 0.2621, 0.3836, 0.7874], ["I", "1a", 0.353, 0.0726, 0.0299], ["I", "1a", 0.4269, 0.7766, 0.266], ["I", "1a", 0.5071, 0.4673, 0.4968], ["I", "1a", 0.5535, 0.1604, 0.7125], ["I", "1a", 0.6401, 0.8277, 0.957], ["I", "1a", 0.7121, 0.5322, 0.179], ["I", "1a", 0.799, 0.2273, 0.4204], ["I", "1a", 0.8906, 0.9078, 0.6265], ["I", "1a", 0.9598, 0.6218, 0.8725]], "relaxed_in": "r²SCAN+rVV10", "starting_structure": "a calculated one from the Open Quantum Materials Database"}, "values": {"filled_shells": {"Gd 5d": {"electrons_per_atom": 2.1, "centre_eV": null, "lower_mark_eV": null, "upper_mark_eV": -0.4}, "Gd 4f": {"electrons_per_atom": 7.1, "centre_eV": -6.13, "lower_mark_eV": -6.8, "upper_mark_eV": -6.0}, "Co 3d": {"electrons_per_atom": 7.7, "centre_eV": -2.21, "lower_mark_eV": -2.8, "upper_mark_eV": -1.6}, "I 5p": {"electrons_per_atom": 5.3, "centre_eV": -4.29, "lower_mark_eV": -5.4, "upper_mark_eV": -3.2}}, "shares_within_0.3_eV_of_the_valence_band_top_percent": {"Gd 5d": 67, "Gd 4f": 7, "I 5p": 7, "Co 3d": 1, "the rest": 18}, "shares_within_0.3_eV_of_the_conduction_band_bottom_percent": {"Gd 4f": 77, "Gd 5d": 17, "I 5p": 2, "the rest": 3}, "shares_of_the_highest_filled_state_percent": {"Gd 5d": 65, "Gd 4f": 9, "I 5p": 8, "Co 3d": 1, "the rest": 17}, "shares_of_the_lowest_empty_state_percent": {"Gd 4f": 81, "Gd 5d": 14, "I 5p": 3, "the rest": 3}, "other_spins_edge_below_the_valence_band_top_eV": 0.55, "other_spins_edge_above_the_conduction_band_bottom_eV": 0.06, "top_and_bottom_have_opposite_spins": true}, "ground_state": {"method": "r²SCAN+rVV10", "program": "our DFT code", "energy_above_hull_meV_per_atom": 9, "magnetic_order": "ferrimagnetic"}, "notes_on_the_results": {"notes": ["Part of Gd 5d lies far down, among the s bands, which pull its lower mark down to −9.0 eV, and can pull its centre too, which comes out at −3.11 eV, so neither is given as a value.", "The remaining notes are on the crystal's structure and ground state.", "The crystal's relaxation began in space group R-3 with 20 atoms in the primitive cell, and didn't keep that symmetry.", "The ground state's band edges weren't searched for again with spin–orbit coupling, so its gap with that may be too wide."]}, "run_times": {"this_property": ["Our DFT code, r²SCAN+rVV10 single point with density of states (20 atoms, 4×4×4 k-mesh, 7×7×7 k-mesh for the density of states, spin-polarised): 20 min on 16 vCPUs (AMD EPYC)."]}}